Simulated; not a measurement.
{"series": "The ions of Hf(NH2)X3, in the gas", "what_changes": "the ligand X", "about": "These values are gathered from the members' own records, and the series may have further members that aren't given here. A pair of members is compared in the methods that have both. The methods disagree on it if two put it in opposite orders, each by more than any stated margin, and it's otherwise too close to tell if one is within that margin. Signs are counted likewise. A percentage is null where the mean size is within the margin. Agreement between methods doesn't show that they're right.", "quantities": [{"quantity": "the vertical ionisation energy, in eV", "methods_and_checks": ["Single points in PySCF, in a triple-zeta basis with diffuse functions (quadruple zeta for CCSD(T)), on ωB97X-D3(BJ) structures, with a shared spin–orbit shift and, unless the value is vertical, zero-point energy. A member may never have been made. The check that follows covers only the members that are marked as within it. On 24 measured vertical ionisation energies of transition metals' compounds (d⁰ and d¹⁰ halides and oxides, metallocenes and two carbonyls), ωB97M-V is off by a mean of 0.22 eV (2.3%), which passes the limit of 5% that was set beforehand, as do its trends."], "members": [{"member": "HfF3(NH2) (X = F)", "ωB97M-V": 10.62, "PBE0-D3(BJ)": 10.49, "r²SCAN-D4": 10.37, "B2GP-PLYP-D3(BJ)": 10.58, "CCSD(T)": 10.65}, {"member": "HfCl3(NH2) (X = Cl)", "ωB97M-V": 10.46, "PBE0-D3(BJ)": 10.19, "r²SCAN-D4": 9.99, "B2GP-PLYP-D3(BJ)": 10.42, "CCSD(T)": 10.5}, {"member": "Hf(NH2)(NMe2)3 (X = NMe2, dimethylamido)", "ωB97M-V": 7.64, "PBE0-D3(BJ)": 7.3, "r²SCAN-D4": 7.01, "B2GP-PLYP-D3(BJ)": 7.6}], "agreement": {"margin": 0.05, "all methods": {"on_each_member's_sign": {"agree": 3, "disagree": 0}, "on_each_pair's_order": {"agree": 3, "disagree": 0}}, "PBE0-D3(BJ) against ωB97M-V": {"on_each_member's_sign": {"agree": 3, "disagree": 0}, "on_each_pair's_order": {"agree": 3, "disagree": 0}, "mean_difference": -0.247, "mean_absolute_difference_as_percent_of_the_mean_size": 2.6, "mean_absolute_difference_in_changes_between_members_as_percent_of_their_mean_size": 7.0}, "r²SCAN-D4 against ωB97M-V": {"on_each_member's_sign": {"agree": 3, "disagree": 0}, "on_each_pair's_order": {"agree": 3, "disagree": 0}, "mean_difference": -0.45, "mean_absolute_difference_as_percent_of_the_mean_size": 4.7, "mean_absolute_difference_in_changes_between_members_as_percent_of_their_mean_size": 12.8}, "B2GP-PLYP-D3(BJ) against ωB97M-V": {"on_each_member's_sign": {"agree": 3, "disagree": 0}, "on_each_pair's_order": {"agree": 3, "disagree": 0}, "mean_difference": -0.04, "mean_absolute_difference_as_percent_of_the_mean_size": 0.4, "mean_absolute_difference_in_changes_between_members_as_percent_of_their_mean_size": 0.0}, "CCSD(T) against ωB97M-V": {"on_each_member's_sign": {"agree": 2, "disagree": 0}, "on_each_pair's_order": {"agree": 1, "disagree": 0}, "mean_difference": 0.035, "mean_absolute_difference_as_percent_of_the_mean_size": 0.3, "mean_absolute_difference_in_changes_between_members_as_percent_of_their_mean_size": 6.2}}}, {"quantity": "the adiabatic ionisation energy, in eV", "methods_and_checks": ["Single points in PySCF, in a triple-zeta basis with diffuse functions (quadruple zeta for CCSD(T)), on ωB97X-D3(BJ) structures, with a shared spin–orbit shift and, unless the value is vertical, zero-point energy. A member may never have been made. Each ion has the lowest form that any start reached. Other isomers weren't searched for, and may lie lower. The check that follows covers only the members that are marked as within it. On 23 measured adiabatic ionisation energies of transition metals' compounds (small oxides, carbonyls, Cp compounds and three monofluorides), ωB97M-V is off by a mean of 0.22 eV (2.9%), which passes the limit of 5% that was set beforehand, as do its trends."], "members": [{"member": "HfF3(NH2) (X = F)", "ωB97M-V": 9.97, "PBE0-D3(BJ)": 9.87, "r²SCAN-D4": 9.81, "B2GP-PLYP-D3(BJ)": 9.94, "CCSD(T)": 9.97}, {"member": "HfCl3(NH2) (X = Cl)", "ωB97M-V": 9.85, "PBE0-D3(BJ)": 9.71, "r²SCAN-D4": 9.64, "B2GP-PLYP-D3(BJ)": 9.8, "CCSD(T)": 9.85}, {"member": "Hf(NH2)(NMe2)3 (X = NMe2, dimethylamido)", "ωB97M-V": 7.01, "PBE0-D3(BJ)": 6.77, "r²SCAN-D4": 6.62, "B2GP-PLYP-D3(BJ)": 6.95}], "agreement": {"margin": 0.05, "all methods": {"on_each_member's_sign": {"agree": 3, "disagree": 0}, "on_each_pair's_order": {"agree": 3, "disagree": 0}}, "PBE0-D3(BJ) against ωB97M-V": {"on_each_member's_sign": {"agree": 3, "disagree": 0}, "on_each_pair's_order": {"agree": 3, "disagree": 0}, "mean_difference": -0.16, "mean_absolute_difference_as_percent_of_the_mean_size": 1.8, "mean_absolute_difference_in_changes_between_members_as_percent_of_their_mean_size": 4.7}, "r²SCAN-D4 against ωB97M-V": {"on_each_member's_sign": {"agree": 3, "disagree": 0}, "on_each_pair's_order": {"agree": 3, "disagree": 0}, "mean_difference": -0.253, "mean_absolute_difference_as_percent_of_the_mean_size": 2.8, "mean_absolute_difference_in_changes_between_members_as_percent_of_their_mean_size": 7.8}, "B2GP-PLYP-D3(BJ) against ωB97M-V": {"on_each_member's_sign": {"agree": 3, "disagree": 0}, "on_each_pair's_order": {"agree": 3, "disagree": 0}, "mean_difference": -0.0467, "mean_absolute_difference_as_percent_of_the_mean_size": 0.5, "mean_absolute_difference_in_changes_between_members_as_percent_of_their_mean_size": 1.0}, "CCSD(T) against ωB97M-V": {"on_each_member's_sign": {"agree": 2, "disagree": 0}, "on_each_pair's_order": {"agree": 1, "disagree": 0}, "mean_difference": 0.0, "mean_absolute_difference_as_percent_of_the_mean_size": 0.0, "mean_absolute_difference_in_changes_between_members_as_percent_of_their_mean_size": 0.0}}}, {"quantity": "the adiabatic electron affinity, in eV", "methods_and_checks": ["Single points in PySCF, in a triple-zeta basis with diffuse functions (quadruple zeta for CCSD(T)), on ωB97X-D3(BJ) structures, with a shared spin–orbit shift and, unless the value is vertical, zero-point energy. A member may never have been made. Each ion has the lowest form that any start reached. Other isomers weren't searched for, and may lie lower. The check that follows covers only the members that are marked as within it. On 36 measured adiabatic electron affinities of transition metals' compounds (mostly oxides and carbonyls, with only two halides), ωB97M-V is off by a mean of 0.20 eV (9.8%), which passes the limit of 12% that was set beforehand, as do its trends."], "members": [{"member": "HfF3(NH2) (X = F)", "ωB97M-V": 0.04, "PBE0-D3(BJ)": 0.06, "r²SCAN-D4": 0.09, "B2GP-PLYP-D3(BJ)": 0.08, "CCSD(T)": 0.14}, {"member": "HfCl3(NH2) (X = Cl)", "ωB97M-V": 0.68, "PBE0-D3(BJ)": 0.63, "r²SCAN-D4": 0.65, "B2GP-PLYP-D3(BJ)": 0.62, "CCSD(T)": 0.71}, {"member": "Hf(NH2)(NMe2)3 (X = NMe2, dimethylamido)", "note": "In ωB97M-V the anion lies above the neutral and a free electron, so it's at best metastable.", "ωB97M-V": -0.77, "PBE0-D3(BJ)": -0.68, "r²SCAN-D4": -0.6, "B2GP-PLYP-D3(BJ)": -0.75}], "agreement": {"margin": 0.05, "all methods": {"on_each_member's_sign": {"agree": 2, "disagree": 0, "too_close_to_tell": 1}, "on_each_pair's_order": {"agree": 3, "disagree": 0}}, "PBE0-D3(BJ) against ωB97M-V": {"on_each_member's_sign": {"agree": 2, "disagree": 0, "too_close_to_tell": 1}, "on_each_pair's_order": {"agree": 3, "disagree": 0}, "mean_difference": 0.02, "mean_absolute_difference_as_percent_of_the_mean_size": 10.7, "mean_absolute_difference_in_changes_between_members_as_percent_of_their_mean_size": 9.7}, "r²SCAN-D4 against ωB97M-V": {"on_each_member's_sign": {"agree": 2, "disagree": 0, "too_close_to_tell": 1}, "on_each_pair's_order": {"agree": 3, "disagree": 0}, "mean_difference": 0.0633, "mean_absolute_difference_as_percent_of_the_mean_size": 16.8, "mean_absolute_difference_in_changes_between_members_as_percent_of_their_mean_size": 13.8}, "B2GP-PLYP-D3(BJ) against ωB97M-V": {"on_each_member's_sign": {"agree": 2, "disagree": 0, "too_close_to_tell": 1}, "on_each_pair's_order": {"agree": 3, "disagree": 0}, "mean_difference": 0.0, "mean_absolute_difference_as_percent_of_the_mean_size": 8.1, "mean_absolute_difference_in_changes_between_members_as_percent_of_their_mean_size": 6.9}, "CCSD(T) against ωB97M-V": {"on_each_member's_sign": {"agree": 1, "disagree": 0, "too_close_to_tell": 1}, "on_each_pair's_order": {"agree": 1, "disagree": 0}, "mean_difference": 0.065, "mean_absolute_difference_as_percent_of_the_mean_size": 18.1, "mean_absolute_difference_in_changes_between_members_as_percent_of_their_mean_size": 10.9}}}, {"quantity": "the peak of the total cross section for ionisation by electrons, in Å²", "methods_and_checks": ["The binary-encounter-Bethe (BEB) model, on PySCF's Hartree–Fock orbitals with its threshold moved to DFT's ionisation energy, or on G₀W₀'s levels from ωB97X-D3(BJ). Both have core potentials beyond Ne. On 1 measured peak cross section of a transition metal's compound, BEB on Hartree–Fock's levels is off by 0.30 Å² (2.0%), but that is too few to judge."], "members": [{"member": "HfF3(NH2) (X = F)", "BEB on Hartree–Fock's levels": 8.4, "BEB on G₀W₀'s levels": 9.92}, {"member": "HfCl3(NH2) (X = Cl)", "BEB on Hartree–Fock's levels": 15.0, "BEB on G₀W₀'s levels": 16.9}, {"member": "Hf(NH2)(NMe2)3 (X = NMe2, dimethylamido)", "BEB on Hartree–Fock's levels": 30.2, "BEB on G₀W₀'s levels": 34.8}], "agreement": {"BEB on G₀W₀'s levels against BEB on Hartree–Fock's levels": {"on_each_member's_sign": {"agree": 3, "disagree": 0}, "on_each_pair's_order": {"agree": 3, "disagree": 0}, "mean_difference": 2.67, "mean_absolute_difference_as_percent_of_the_mean_size": 15.0, "mean_absolute_difference_in_changes_between_members_as_percent_of_their_mean_size": 14.1}}}, {"quantity": "the mean static electronic polarisability, in Å³", "methods_and_checks": ["ωB97M-V without its VV10 term, in PySCF, with all electrons in x2c-TZVPPall and diffuse functions. The polarisability is the electronic part alone, from the dipole in small static fields. The check that follows covers only the members that are marked as within it. On 16 measured polarisabilities (of hydrides, halides, three metallocenes and OsO4), ωB97M-V is off by a mean of 0.31 Å³ (3.6%), which passes the limit of 6% that was set beforehand, as do its trends."], "members": [{"member": "HfF3(NH2) (X = F)", "ωB97M-V": 6.69}, {"member": "HfCl3(NH2) (X = Cl)", "ωB97M-V": 13.3}, {"member": "Hf(NH2)(NMe2)3 (X = NMe2, dimethylamido)", "ωB97M-V": 23.5}]}]}